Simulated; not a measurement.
{"series": "elimination from an adsorbed fragment, as the crystal changes (reaction: SiH₃* + H* → SiH₂* + H₂(g); face: (10-10); cover of the other sites: none; site: two bonded surface atoms; group's atom: the anion)", "what_changes": "the crystal", "about": "These values are gathered from the members' own records, and the series may have further members that aren't given here. A pair of members is compared in the methods that have both. The methods disagree on it if two put it in opposite orders, each by more than any stated margin, and it's otherwise too close to tell if one is within that margin. Signs are counted likewise. A percentage is null where the mean size is within the margin. Agreement between methods doesn't show that they're right.", "quantities": [{"quantity": "the largest rise on the whole way from the reactants to the products, any desorption included, in eV", "methods_and_checks": ["Plane-wave PAW DFT on slabs in the DFT code, with no zero-point terms. A learned potential proposed the structures, r²SCAN+rVV10 converged them, and any other method is a single point on those. This sort of step hasn't been checked against measurements. Where 17 of our saddles' energies from the gas were set against experiments, mostly for small molecules on silicon and metals, r²SCAN+rVV10 was off by 0.38 eV on average (70% of their mean size), and too low in 16. On the same structures the error was 0.30 eV (55%) in rev-vdW-DF2, 0.28 eV (51%) in RPBE. RPBE has no dispersion term, so can put a state that dispersion binds, as it does a large adsorbed molecule, far too high. The methods' agreement is therefore also counted without it."], "members": [{"member": "GaN, at two bonded surface atoms (Ga–H and N–SiH₃)", "note": "Its own record lists a doubt. Its largest rise ends at a product far above its lowest. In its lowest product a fragment is also bonded to a further atom of the surface, and other members may have missed such a form.", "r²SCAN+rVV10": 2.38, "HSE06-D3(BJ)": 2.36, "rev-vdW-DF2": 2.09, "RPBE": 1.96, "ωB97M-V": 2.38}, {"member": "InN, at two bonded surface atoms (In–H and N–SiH₃)", "note": "No saddle was found. Its own record lists a doubt. Its largest rise ends at a product far above its lowest. In its lowest product a fragment is also bonded to a further atom of the surface, and other members may have missed such a form.", "r²SCAN+rVV10": 2.17, "HSE06-D3(BJ)": 2.24, "rev-vdW-DF2": 1.87, "RPBE": 1.73}], "agreement": {"margin": 0.03, "all methods but RPBE": {"on_each_member's_sign": {"agree": 2, "disagree": 0}, "on_each_pair's_order": {"agree": 1, "disagree": 0}}, "all methods": {"on_each_member's_sign": {"agree": 2, "disagree": 0}, "on_each_pair's_order": {"agree": 1, "disagree": 0}}, "HSE06-D3(BJ) against r²SCAN+rVV10": {"on_each_member's_sign": {"agree": 2, "disagree": 0}, "on_each_pair's_order": {"agree": 1, "disagree": 0}, "mean_difference": 0.025, "mean_absolute_difference_as_percent_of_the_mean_size": 2.0, "mean_absolute_difference_in_changes_between_members_as_percent_of_their_mean_size": 42.9}, "rev-vdW-DF2 against r²SCAN+rVV10": {"on_each_member's_sign": {"agree": 2, "disagree": 0}, "on_each_pair's_order": {"agree": 1, "disagree": 0}, "mean_difference": -0.295, "mean_absolute_difference_as_percent_of_the_mean_size": 13.0, "mean_absolute_difference_in_changes_between_members_as_percent_of_their_mean_size": 4.8}, "RPBE against r²SCAN+rVV10": {"on_each_member's_sign": {"agree": 2, "disagree": 0}, "on_each_pair's_order": {"agree": 1, "disagree": 0}, "mean_difference": -0.43, "mean_absolute_difference_as_percent_of_the_mean_size": 18.9, "mean_absolute_difference_in_changes_between_members_as_percent_of_their_mean_size": 9.5}}}, {"quantity": "the reaction energy, in eV", "methods_and_checks": ["Plane-wave PAW DFT on slabs in the DFT code, with no zero-point terms. A learned potential proposed the structures, r²SCAN+rVV10 converged them, and any other method is a single point on those. This sort of step hasn't been checked against measurements. Where 17 of our saddles' energies from the gas were set against experiments, mostly for small molecules on silicon and metals, r²SCAN+rVV10 was off by 0.38 eV on average (70% of their mean size), and too low in 16. On the same structures the error was 0.30 eV (55%) in rev-vdW-DF2, 0.28 eV (51%) in RPBE. RPBE has no dispersion term, so can put a state that dispersion binds, as it does a large adsorbed molecule, far too high. The methods' agreement is therefore also counted without it."], "members": [{"member": "GaN, at two bonded surface atoms (Ga–H and N–SiH₃)", "note": "Its own record lists a doubt. Its largest rise ends at a product far above its lowest. In its lowest product a fragment is also bonded to a further atom of the surface, and other members may have missed such a form.", "r²SCAN+rVV10": 1.34, "HSE06-D3(BJ)": 1.34, "rev-vdW-DF2": 1.11, "RPBE": 0.85, "ωB97M-V": 1.4}, {"member": "InN, at two bonded surface atoms (In–H and N–SiH₃)", "note": "Its own record lists a doubt. Its largest rise ends at a product far above its lowest. In its lowest product a fragment is also bonded to a further atom of the surface, and other members may have missed such a form.", "r²SCAN+rVV10": 1.02, "HSE06-D3(BJ)": 1.07, "rev-vdW-DF2": 0.79, "RPBE": 0.59}], "agreement": {"margin": 0.03, "all methods but RPBE": {"on_each_member's_sign": {"agree": 2, "disagree": 0}, "on_each_pair's_order": {"agree": 1, "disagree": 0}}, "all methods": {"on_each_member's_sign": {"agree": 2, "disagree": 0}, "on_each_pair's_order": {"agree": 1, "disagree": 0}}, "HSE06-D3(BJ) against r²SCAN+rVV10": {"on_each_member's_sign": {"agree": 2, "disagree": 0}, "on_each_pair's_order": {"agree": 1, "disagree": 0}, "mean_difference": 0.025, "mean_absolute_difference_as_percent_of_the_mean_size": 2.1, "mean_absolute_difference_in_changes_between_members_as_percent_of_their_mean_size": 15.6}, "rev-vdW-DF2 against r²SCAN+rVV10": {"on_each_member's_sign": {"agree": 2, "disagree": 0}, "on_each_pair's_order": {"agree": 1, "disagree": 0}, "mean_difference": -0.23, "mean_absolute_difference_as_percent_of_the_mean_size": 19.5, "mean_absolute_difference_in_changes_between_members_as_percent_of_their_mean_size": 0.0}, "RPBE against r²SCAN+rVV10": {"on_each_member's_sign": {"agree": 2, "disagree": 0}, "on_each_pair's_order": {"agree": 1, "disagree": 0}, "mean_difference": -0.46, "mean_absolute_difference_as_percent_of_the_mean_size": 39.0, "mean_absolute_difference_in_changes_between_members_as_percent_of_their_mean_size": 18.8}}}]}